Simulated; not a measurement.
{"formula": "Mg2SnGeN4", "space_group": "Pmn2_1", "property": "infrared spectrum", "method": {"name": "r²SCAN, from the harmonic vibrations at Γ and the Born charges", "program": "dft", "known_error": "In our tests of r²SCAN on 200 measured infrared and Raman lines of 41 crystals, half of the frequencies were within 1.6% and nine in ten within 7%, soft ones worst, but no intensity was compared with a measurement."}, "notes": ["By symmetry, the optical modes are 10A2, seen in Raman spectra alone; and 13A1 + 9B1 + 13B2, seen in both Raman and infrared spectra.", "Only a few kinds of bond are examined in naming a mode's motion, so it may also stretch others.", "The lines are at their harmonic, transverse frequencies. Stability away from Γ wasn't calculated. Intensities are areas, averaged over directions and for a mole of the formula as it's written. A relative one has the largest as 100, and is null where symmetry forbids the line. Brackets give the direction of the field that is absorbed. Only the main shares of the kinetic energy are given.", "The values leave out spin–orbit coupling.", "The remaining notes are on the crystal's structure and ground state.", "The gap in r²SCAN is typically 20 to 30% too narrow, by our tests."], "caution": "Some of these results are doubtful; see the notes after them.", "structure": {"cell": {"a": 6.532, "b": 5.856, "c": 5.329}, "sites": [["Mg", "4b", 0.249, 0.1658, 0], ["Sn", "2a", 0, 0.3462, 0.4962], ["Ge", "2a", 0, 0.6665, 0.9935], ["N", "2a", 0, 0.364, 0.1066], ["N", "2a", 0, 0.6693, 0.6445], ["N", "4b", 0.2337, 0.824, 0.1063]], "relaxed_in": "r²SCAN", "starting_structure": "a calculated one from the Alexandria database"}, "values": {"infrared_active_lines": 35, "strongest_line_cm-1": 578, "its_intensity_km_per_mol": 1246, "total_intensity_km_per_mol": 7053, "highest_polar_longitudinal_frequency_cm-1": 773, "lines": [{"frequency_cm-1": 108, "symmetry": "A2", "relative_intensity": null, "raman_active": true, "kinetic_energy": "Sn 65%, Ge 24%"}, {"frequency_cm-1": 133, "symmetry": "A1 (∥ c)", "relative_intensity": 0, "raman_active": true, "kinetic_energy": "Sn 82%"}, {"frequency_cm-1": 146, "symmetry": "B2 (∥ b)", "relative_intensity": 0, "raman_active": true, "kinetic_energy": "Sn 78%"}, {"frequency_cm-1": 181, "symmetry": "A1 (∥ c)", "relative_intensity": 0, "raman_active": true, "kinetic_energy": "Ge 72%, N 16%"}, {"frequency_cm-1": 184, "symmetry": "A2", "relative_intensity": null, "raman_active": true, "kinetic_energy": "Mg 67%, N 32%"}, {"frequency_cm-1": 206, "symmetry": "B1 (∥ a)", "relative_intensity": 2, "raman_active": true, "kinetic_energy": "Mg 41%, Sn 39%, N 20%"}, {"frequency_cm-1": 208, "symmetry": "B2 (∥ b)", "relative_intensity": 0, "raman_active": true, "kinetic_energy": "Ge 49%, Sn 28%"}, {"frequency_cm-1": 225, "symmetry": "B2 (∥ b)", "relative_intensity": 0, "raman_active": true, "kinetic_energy": "Ge 51%, Sn 29%"}, {"frequency_cm-1": 229, "symmetry": "A1 (∥ c)", "relative_intensity": 2, "raman_active": true, "kinetic_energy": "Sn 54%, Ge 24%"}, {"frequency_cm-1": 246, "symmetry": "A2", "relative_intensity": null, "raman_active": true, "kinetic_energy": "Mg 82%, N 17%"}, {"frequency_cm-1": 260, "symmetry": "A2", "relative_intensity": null, "raman_active": true, "kinetic_energy": "Ge 61%, Sn 24%"}, {"frequency_cm-1": 261, "symmetry": "B1 (∥ a)", "relative_intensity": 0, "raman_active": true, "kinetic_energy": "Mg 54%, Ge 29%, N 15%"}, {"frequency_cm-1": 294, "symmetry": "A1 (∥ c)", "relative_intensity": 0, "raman_active": true, "kinetic_energy": "Mg 54%, Ge 36%"}, {"frequency_cm-1": 308, "symmetry": "B1 (∥ a)", "relative_intensity": 0, "raman_active": true, "kinetic_energy": "Mg 56%, Ge 24%"}, {"frequency_cm-1": 325, "symmetry": "A2", "relative_intensity": null, "raman_active": true, "kinetic_energy": "Mg 87%"}, {"frequency_cm-1": 327, "symmetry": "B1 (∥ a)", "relative_intensity": 0, "raman_active": true, "kinetic_energy": "Mg 78%"}, {"frequency_cm-1": 360, "symmetry": "B2 (∥ b)", "relative_intensity": 3, "raman_active": true, "kinetic_energy": "Mg 65%, Ge 19%"}, {"frequency_cm-1": 364, "symmetry": "B2 (∥ b)", "relative_intensity": 0, "raman_active": true, "kinetic_energy": "Mg 85%"}, {"frequency_cm-1": 377, "symmetry": "A1 (∥ c)", "relative_intensity": 7, "raman_active": true, "kinetic_energy": "Mg 70%"}, {"frequency_cm-1": 382, "symmetry": "A1 (∥ c)", "relative_intensity": 0, "raman_active": true, "kinetic_energy": "Mg 89%"}, {"frequency_cm-1": 390, "symmetry": "B2 (∥ b)", "relative_intensity": 0, "raman_active": true, "kinetic_energy": "Mg 73%, Ge 16%"}, {"frequency_cm-1": 471, "symmetry": "B1 (∥ a)", "relative_intensity": 3, "raman_active": true, "kinetic_energy": "N 97%"}, {"frequency_cm-1": 478, "symmetry": "A2", "relative_intensity": null, "raman_active": true, "kinetic_energy": "N 77%, Mg 22%"}, {"frequency_cm-1": 482, "symmetry": "A1 (∥ c)", "relative_intensity": 89, "raman_active": true, "kinetic_energy": "N 72%, Mg 25%"}, {"frequency_cm-1": 495, "symmetry": "B2 (∥ b)", "relative_intensity": 17, "raman_active": true, "kinetic_energy": "N 81%, Mg 16%"}, {"frequency_cm-1": 509, "symmetry": "A2", "relative_intensity": null, "raman_active": true, "kinetic_energy": "N 73%, Mg 26%"}, {"frequency_cm-1": 512, "symmetry": "B1 (∥ a)", "relative_intensity": 60, "raman_active": true, "kinetic_energy": "N 71%, Mg 27%"}, {"frequency_cm-1": 544, "symmetry": "A2", "relative_intensity": null, "raman_active": true, "kinetic_energy": "N 90%"}, {"frequency_cm-1": 552, "symmetry": "A1 (∥ c)", "relative_intensity": 62, "raman_active": true, "kinetic_energy": "N 85%"}, {"frequency_cm-1": 558, "symmetry": "B1 (∥ a)", "relative_intensity": 74, "raman_active": true, "kinetic_energy": "N 90%"}, {"frequency_cm-1": 559, "symmetry": "B2 (∥ b)", "relative_intensity": 11, "raman_active": true, "kinetic_energy": "N 88%"}, {"frequency_cm-1": 570, "symmetry": "B1 (∥ a)", "relative_intensity": 0, "raman_active": true, "kinetic_energy": "N 83%, Mg 16%"}, {"frequency_cm-1": 578, "symmetry": "B2 (∥ b)", "relative_intensity": 100, "raman_active": true, "kinetic_energy": "N 85%"}, {"frequency_cm-1": 592, "symmetry": "A1 (∥ c)", "relative_intensity": 0, "raman_active": true, "kinetic_energy": "N 93%"}, {"frequency_cm-1": 593, "symmetry": "A2", "relative_intensity": null, "raman_active": true, "kinetic_energy": "N 85%"}, {"frequency_cm-1": 623, "symmetry": "B1 (∥ a)", "relative_intensity": 59, "raman_active": true, "kinetic_energy": "N 90%", "motion": "stretches Ge–N"}, {"frequency_cm-1": 623, "symmetry": "A1 (∥ c)", "relative_intensity": 2, "raman_active": true, "kinetic_energy": "N 90%"}, {"frequency_cm-1": 627, "symmetry": "A2", "relative_intensity": null, "raman_active": true, "kinetic_energy": "N 91%", "motion": "stretches Ge–N"}, {"frequency_cm-1": 632, "symmetry": "B2 (∥ b)", "relative_intensity": 11, "raman_active": true, "kinetic_energy": "N 93%"}, {"frequency_cm-1": 662, "symmetry": "A1 (∥ c)", "relative_intensity": 0, "raman_active": true, "kinetic_energy": "N 94%", "motion": "stretches Ge–N"}, {"frequency_cm-1": 679, "symmetry": "B2 (∥ b)", "relative_intensity": 10, "raman_active": true, "kinetic_energy": "N 92%", "motion": "stretches Ge–N"}, {"frequency_cm-1": 692, "symmetry": "A1 (∥ c)", "relative_intensity": 24, "raman_active": true, "kinetic_energy": "N 96%", "motion": "stretches Ge–N"}, {"frequency_cm-1": 704, "symmetry": "B2 (∥ b)", "relative_intensity": 11, "raman_active": true, "kinetic_energy": "N 92%", "motion": "stretches Ge–N"}, {"frequency_cm-1": 706, "symmetry": "A1 (∥ c)", "relative_intensity": 15, "raman_active": true, "kinetic_energy": "N 97%", "motion": "stretches Ge–N"}, {"frequency_cm-1": 729, "symmetry": "B2 (∥ b)", "relative_intensity": 1, "raman_active": true, "kinetic_energy": "N 96%", "motion": "stretches Ge–N"}]}, "ground_state": {"method": "r²SCAN", "program": "dft", "energy_above_hull_meV_per_atom": 19, "magnetic_order": "none"}, "notes_on_the_results": {"notes": ["The second strongest line, at 482 cm⁻¹, is 89% as strong as the strongest, so a small error could make them change places.", "The Born charges, as means over directions and each element's atoms, are 1.92 for Mg, 3.25 for Sn, 3.01 for Ge and −2.52 for N. A line's dipole needn't follow from the mean Born charges, since their principal values run from 2.31 to 3.56 for Ge and from −3.21 to −2.05 for N."]}, "run_times": {"this_property": ["r²SCAN DFPT Γ-point phonons, permittivity and Born charges with their ground state (16 atoms, 72 k-points, further k-points of its own for the field's response): 74 s on 16 vCPUs (AMD EPYC)."]}}